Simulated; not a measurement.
{"property": "core-level binding energies and their shifts (XPS)", "surface": "α-quartz SiO₂(0001) with 9.7 geminal silanols per nm²", "species": "Sn(NMe2)4 (tetrakis(dimethylamido)tin), after a reaction on the surface. It has become C8H26N4Sn (with H2 from the slab, bonded to the surface's O). Within the slab 3 O–H bonds opened and 1 O–H bond formed.", "structure_from": "r²SCAN+rVV10 in our DFT code relaxed it, after a search with a learned potential. That search was for the whole adsorbate and met this product on the way, so other products may lie lower, and the barrier to it wasn't calculated. In that functional it lies at -1.98 eV from the clean slab and the free adsorbate.", "series": ["Core levels of the products of the adsorption of Sn(NMe2)4 on hydroxylated SiO₂, changing its form and face"], "slab": "The slab was cut from the bulk crystal, with five planes of Si. Its lowest layers are held at the bulk's places, and their cut bonds are capped with OH. Its top was annealed with the learned potential PET-MAD-S 1.6, and r²SCAN+rVV10 then chose among several forms. Here its cell has 35 Si, 84 O, 52 H, Sn, 8 C and 4 N in all, on 1.44 nm², which makes 0.70 of the added species per nm².", "definition": "A binding energy is the energy that takes one electron out of that atom's core shell, with the other electrons relaxed and the nuclei held, as in the main line of an X-ray photoelectron spectrum (XPS). It counts from the clean face's vacuum level, with the substrate's own lines held where they are on the clean face, as spectra are aligned in practice. A measured spectrum counts from the sample's Fermi level, and so lies several eV lower, so it's the distances between the lines here, the substrate's included, that compare with one. A shift is this line less the other, so that a positive one is a higher binding energy. Its initial-state part is the change in the depth of the shell's Kohn–Sham level without a hole, and its final-state part is the rest, which is negative where the hole is better screened. Satellites, multiplets and vibrations are left out.", "method": "Plane-wave PAW DFT in VASP 6.6.1, in r²SCAN, HSE06 and PBEsol, all on that one structure, with a cutoff of 450 eV, real-space projectors, Gaussian smearing of 0.05 eV, the Γ point, and the Coulomb kernel cut off across the vacuum. The PAW files are Si_GW, O, H, Sn_d, C and N_GW. Each energy is the difference of two self-consistent total energies, with and without the hole (ΔSCF). The hole is spherical and has no spin, and the rest of the core is frozen. The runs have no spin. The electron leaves the slab. Our own classical correction turns the thin slab, with a hole in every cell, into a thick solid with one hole. It treats the hole as a charge in a layered dielectric (after Komsa and Pasquarello, Phys. Rev. Lett. 110, 095505, 2013), whose permittivity is the slab's own answer to a field in r²SCAN. With a hole the bands' fillings are held, with few or no empty bands, so VASP's warnings of too few bands and of their order are expected. The energy is minimised until a step gains under 3 meV, or for at most 16 steps (twice, if those still gain over 30), in PBEsol from the ground state's orbitals, and then in each other functional from the last one's. That aims at the state which grows out of the ground state, though where the hole pulls an empty level down, electrons can drift into it. Charges are Bader's, from critic2, and count the hole's own. They're only a rough guide to a shift, since a hole makes its atom's basin swell, and the border between two atoms of one element moves easily. So a species' gain of Bader electrons overstates what the hole draws from the slab, most of all where its atom is bonded to the surface. A bond here is a distance within about 0.4 Å of the sum of two covalent radii.", "scale": "The calculation gives only differences, so each functional is made to match one measured line of each element, which no shift depends on: Sn 3d5/2 at 484.9 eV from the Fermi level in white tin (as given by the X-Ray Data Booklet), with HSE06 made to match r²SCAN on SnMe4 gas instead; N 1s at 405.52 eV in NH3 gas (as given by Jana and Herbert, 2023); C 1s at 290.84 eV in CH4 gas (as given by Wang and Chong, 2025); O 1s at 539.9 eV in H2O gas (as given by Ozaki et al., 2016); Si 2p3/2 at 107.1 eV in SiH4 gas (our estimate from the 107.3 eV that Ozaki et al., 2016 give for Si 2p, which we take for the doublet's centre). ", "known_errors": "Our lab check was on OH, water and small molecules on oxides, half of them on TiO₂. r²SCAN missed 14 measured shifts between two lines of one element in one sample by 0.30 eV on average, or 11% of their mean size (HSE06 by 0.31 eV and PBEsol by 0.29 eV), and by 1.1 at most, and had the right sign in 14 of the 14 of 0.2 eV or more. It missed 4 distances between lines of unlike elements by 0.34 eV on average, or 0.16% (HSE06 by 0.26 eV and PBEsol by 0.53 eV), and by 0.5 at most. That met our own marks. It had no case like this one, with such a species on this sort of substrate, so these values' errors may be larger. The scale of Sn is set in a metallic crystal, and carries over to other materials less well. On such scales r²SCAN's binding energies of gases were off from measurements by -0.1 to +0.1 eV for Sn, -1.2 to -0.3 eV for Ti, -1.1 to -0.3 eV for Cr, +0.3 to +0.4 eV for Fe and +0.2 to +0.9 eV for Co (at most 0.3%), and no other element was tested. A distance between such a line and another element's has that error too, and shifts between like compounds should be surer. On the molecules by which we chose the PAW files, r²SCAN's shifts differed on average from those of all-electron PySCF, whose whole core relaxes, by 0.03 eV for Sn (1%; 5 molecules; 0.17 eV in the final-state part alone), 0.04 eV for N (1%; 8 molecules; 0.02 eV in the final-state part alone), 0.05 eV for C (1%; 10 molecules; 0.03 eV in the final-state part alone), 0.03 eV for O (2%; 8 molecules; 0.05 eV in the final-state part alone) and 0.18 eV for Si (7%; 6 molecules; 0.11 eV in the final-state part alone). In tests on a few insulators and semiconductors, a line moved by 0.03 eV on average and 0.16 at most with the holes twice as far apart, at the same coverage (21 holes, in PBEsol); by 0.03 eV on average and 0.10 at most with a thicker slab (9 holes, in PBEsol); by 0.01 eV on average and 0.08 at most with a finer k-mesh (15 holes, in PBEsol); by 0.03 eV on average and 0.13 at most with a cutoff of 600 eV and exact projectors (9 holes, in r²SCAN). Between our thin slabs of one compound, the distance of the substrate's own lines from each other varies by up to about 0.4 eV (0.7 in SrTiO₃). No shift of a surface species from a free molecule was checked against measurements, and such a one also has the error of the face's vacuum level. The lines are for this coverage, and include the field of the species in the other cells. In three PBEsol tests outside metals, a quarter of the coverage moved a line by 0.14 to 0.37 eV, or 14 to 27% of the species' change to the vacuum level. A line also depends on its structure: bonds 0.02 Å shorter moved one molecule's Hf 4f by 0.22 eV.", "substrate": {"about": "Its own lines are of a hole on one atom near the clean slab's middle, which is only 5 Å under its outermost atoms, moved by their initial-state shifts to the mean of that element's atoms there.", "binding_energy_eV": {"Si 2p3/2": {"r²SCAN": 108.69, "HSE06": 108.74, "PBEsol": 108.44}, "O 1s": {"r²SCAN": 538.0, "HSE06": 537.98, "PBEsol": 537.98}}, "electronic_permittivity_in_the_slab's_middle_in_r²SCAN": 2.5, "change_of_the_vacuum_level_from_the_clean_face's_in_r²SCAN_eV": -1.36}, "lines": [{"line": "Sn 3d5/2", "atom": "Sn1", "which_is": "Sn in C8H26N4Sn, bonded to 4 N, and to O of the surface", "atoms_like_it_with_itself": 1, "bond_lengths_ang": {"N": [2.01, 2.05, 2.23, 2.32], "surface O": [2.05]}, "height_over_the_clean_face's_outermost_heavy_atom_ang": 2.1, "binding_energy_eV": {"r²SCAN": 492.98, "HSE06": 493.16, "PBEsol": 492.71}, "shifts": [{"from": "free Sn(NMe2)4's Sn bonded to 4 N", "eV": {"r²SCAN": 1.5, "HSE06": 1.58, "PBEsol": 1.38}, "initial-state_part_in_r²SCAN_eV": 2.09, "final-state_part_in_r²SCAN_eV": -0.59}], "in_r²SCAN": {"bader_charge_without_and_with_the_hole_e": [2.25, 2.46], "species'_gain_of_bader_electrons_with_the_hole": 0.17, "correction_for_the_hole's_images_already_included_eV": 2.67}}, {"line": "N 1s", "atom": "N2", "which_is": "N in C8H26N4Sn, bonded to H, 2 C and Sn", "atoms_like_it_with_itself": 1, "bond_lengths_ang": {"H": [1.07], "C": [1.48, 1.48], "Sn": [2.23]}, "hydrogen_bonds": ["donated to O, 1.57 Å from the H"], "height_over_the_clean_face's_outermost_heavy_atom_ang": 1.9, "binding_energy_eV": {"r²SCAN": 405.46, "HSE06": 405.57, "PBEsol": 405.5}, "shifts": [{"from": "free Sn(NMe2)4's N bonded to 2 C and Sn", "eV": {"r²SCAN": 2.08, "HSE06": 2.13, "PBEsol": 1.96}, "initial-state_part_in_r²SCAN_eV": 2.55, "final-state_part_in_r²SCAN_eV": -0.47}], "in_r²SCAN": {"bader_charge_without_and_with_the_hole_e": [-1.25, -1.21], "species'_gain_of_bader_electrons_with_the_hole": 0.14, "correction_for_the_hole's_images_already_included_eV": 2.64}}, {"line": "N 1s", "atom": "N3", "which_is": "N in C8H26N4Sn, bonded to H, 2 C and Sn", "atoms_like_it_with_itself": 1, "bond_lengths_ang": {"H": [1.02], "C": [1.48, 1.48], "Sn": [2.32]}, "height_over_the_clean_face's_outermost_heavy_atom_ang": 1.8, "binding_energy_eV": {"r²SCAN": 406.27, "HSE06": 406.35, "PBEsol": 406.27}, "shifts": [{"from": "free Sn(NMe2)4's N bonded to 2 C and Sn", "eV": {"r²SCAN": 2.89, "HSE06": 2.91, "PBEsol": 2.72}, "initial-state_part_in_r²SCAN_eV": 3.22, "final-state_part_in_r²SCAN_eV": -0.33}], "in_r²SCAN": {"bader_charge_without_and_with_the_hole_e": [-1.2, -1.21], "species'_gain_of_bader_electrons_with_the_hole": 0.1, "correction_for_the_hole's_images_already_included_eV": 2.63}}, {"line": "C 1s", "atom": "C4", "which_is": "C in C8H26N4Sn, bonded to 3 H and N", "atoms_like_it_with_itself": 8, "bond_lengths_ang": {"H": [1.09, 1.09, 1.09], "N": [1.48]}, "height_over_the_clean_face's_outermost_heavy_atom_ang": 1.9, "binding_energy_eV": {"r²SCAN": 291.61, "HSE06": 291.66, "PBEsol": 291.52}, "shifts": [{"from": "free Sn(NMe2)4's C bonded to 3 H and N", "eV": {"r²SCAN": 0.64, "HSE06": 0.68, "PBEsol": 0.57}, "initial-state_part_in_r²SCAN_eV": 1.39, "final-state_part_in_r²SCAN_eV": -0.75}], "in_r²SCAN": {"bader_charge_without_and_with_the_hole_e": [0.27, -0.79], "species'_gain_of_bader_electrons_with_the_hole": 0.1, "range_of_the_like_atoms'_initial-state_shifts_from_this_one_eV": [-0.25, 0.27], "correction_for_the_hole's_images_already_included_eV": 2.62}}, {"line": "N 1s", "atom": "N5", "which_is": "N in C8H26N4Sn, bonded to 2 C and Sn", "atoms_like_it_with_itself": 2, "bond_lengths_ang": {"C": [1.44, 1.45], "Sn": [2.01]}, "height_over_the_clean_face's_outermost_heavy_atom_ang": 3.0, "binding_energy_eV": {"r²SCAN": 404.18, "HSE06": 404.26, "PBEsol": 404.3}, "shifts": [{"from": "free Sn(NMe2)4's N bonded to 2 C and Sn", "eV": {"r²SCAN": 0.8, "HSE06": 0.82, "PBEsol": 0.75}, "initial-state_part_in_r²SCAN_eV": 1.3, "final-state_part_in_r²SCAN_eV": -0.5}], "in_r²SCAN": {"bader_charge_without_and_with_the_hole_e": [-1.34, -1.21], "species'_gain_of_bader_electrons_with_the_hole": 0.11, "range_of_the_like_atoms'_initial-state_shifts_from_this_one_eV": [0.0, 0.11], "correction_for_the_hole's_images_already_included_eV": 2.7}}, {"line": "O 1s", "atom": "O6", "which_is": "surface O bonded to Si, and to Sn of the species", "atoms_like_it_with_itself": 1, "bond_lengths_ang": {"Si": [1.61], "species Sn": [2.05]}, "hydrogen_bonds": ["accepted from O, 1.76 Å from the H"], "height_over_the_clean_face's_outermost_heavy_atom_ang": 0.1, "binding_energy_eV": {"r²SCAN": 537.22, "HSE06": 537.24, "PBEsol": 537.23}, "shifts": [{"from": "the substrate's own line", "eV": {"r²SCAN": -0.78, "HSE06": -0.74, "PBEsol": -0.75}, "initial-state_part_in_r²SCAN_eV": -0.02, "final-state_part_in_r²SCAN_eV": -0.76}], "in_r²SCAN": {"bader_charge_without_and_with_the_hole_e": [-1.48, -0.86], "correction_for_the_hole's_images_already_included_eV": 2.52}}, {"line": "O 1s", "atom": "O7", "which_is": "surface O bonded to Si", "atoms_like_it_with_itself": 1, "bond_lengths_ang": {"Si": [1.58]}, "hydrogen_bonds": ["accepted from O, 1.43 Å from the H", "accepted from N, 1.57 Å from the H"], "height_over_the_clean_face's_outermost_heavy_atom_ang": -0.1, "binding_energy_eV": {"r²SCAN": 535.6, "HSE06": 535.54, "PBEsol": 535.72}, "shifts": [{"from": "the substrate's own line", "eV": {"r²SCAN": -2.4, "HSE06": -2.44, "PBEsol": -2.26}, "initial-state_part_in_r²SCAN_eV": -1.96, "final-state_part_in_r²SCAN_eV": -0.44}], "in_r²SCAN": {"bader_charge_without_and_with_the_hole_e": [-1.52, -0.85], "correction_for_the_hole's_images_already_included_eV": 2.47}}], "agreement_of_the_functionals": {"shifts_whose_sign_they_agree_on": 7, "shifts_whose_sign_they_disagree_on": 0, "their_mean_span": "0.14 eV, or 9% of the shifts' mean size"}, "clean_face's_top_atoms'_binding_energies_in_r²SCAN_eV": ["O bonded to H and Si, 0.3 Å deep: 538.32", "O bonded to 2 Si, 1.5 Å deep: 538.17", "O bonded to 2 Si, 2.3 Å deep: 538.12"], "structure": {"about": "In Å, with z along the outward normal. The atoms with lines are numbered, and the rest of the species and the slab's nearest atoms follow.", "cell_ang": [[12.878, 0.0, 0.0], [-6.439, 11.153, 0.0], [0.0, 0.0, 25.0]], "atoms": ["Sn1 0.00 0.00 0.00", "N2 2.22 -0.15 -0.19", "N3 -2.29 -0.27 -0.31", "C4 2.66 -1.56 -0.19", "N5 0.03 1.81 0.87", "O6 -0.06 0.28 -2.03", "O7 3.53 0.91 -2.17", "H -2.39 -0.25 -1.33", "H 2.56 0.28 -1.10", "C 2.98 0.60 0.84", "H 2.41 -2.03 0.77", "H 3.73 -1.61 -0.34", "H 2.15 -2.10 -0.99", "H 2.70 1.65 0.82", "H 4.04 0.51 0.61", "H 2.79 0.19 1.83", "C -0.66 2.17 2.08", "C 0.61 2.95 0.18", "H -1.08 1.30 2.57", "H -1.48 2.88 1.89", "H 0.03 2.65 2.79", "H 1.34 3.47 0.83", "H 1.14 2.65 -0.72", "H -0.15 3.69 -0.11", "C -0.20 -2.85 1.24", "N -0.12 -1.41 1.47", "C 0.56 -1.13 2.72", "H -0.91 -3.30 1.94", "H -0.53 -3.07 0.22", "H 0.77 -3.34 1.39", "H -0.03 -1.51 3.56", "H 0.69 -0.06 2.87", "H 1.55 -1.61 2.79", "C -3.02 0.88 0.25", "C -2.88 -1.53 0.19", "H -2.58 1.82 -0.09", "H -2.96 0.83 1.34", "H -4.07 0.84 -0.05", "H -2.47 -2.37 -0.37", "H -3.96 -1.51 0.03", "H -2.65 -1.62 1.24", "H 3.82 2.31 -2.26", "Si 4.32 -0.05 -3.13", "Si -0.45 1.47 -3.04", "H -0.25 -1.44 -2.34", "H 4.65 -2.22 -2.33", "H -0.93 4.14 -2.29", "O -0.14 -2.36 -2.02", "O -2.81 -0.93 -3.58", "H -2.37 2.43 -2.43", "O -3.53 -3.11 -2.46", "H -4.72 0.89 -2.42", "O 5.06 -1.34 -2.40", "O 4.12 3.32 -2.34", "O -5.01 -0.86 -2.19", "O -1.42 2.54 -2.24", "O -4.30 1.77 -2.51", "O 5.64 0.69 -3.74", "O 3.39 -0.54 -4.40", "O 0.86 2.23 -3.58", "O -0.50 5.02 -2.39", "H 3.32 -4.19 -2.16", "O -1.29 1.00 -4.34", "O 1.91 -2.55 -3.68", "Si 0.62 -3.33 -3.09"]}, "run_times": ["the ground state of a slab in VASP, in PBEsol and then r²SCAN and then HSE06, with its answer to a field (184 atoms): 2,448 s on 16 vCPUs (AMD EPYC).", "a core hole of a slab in VASP, in PBEsol and then r²SCAN and then HSE06, 7 runs (184 atoms): 1,159 to 1,910 s each on 16 vCPUs (AMD EPYC, Intel Xeon)."]}